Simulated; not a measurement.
{"formula": "SrCaNF", "space_group": "R3m", "property": "Raman spectrum", "method": {"name": "harmonic modes at Γ, from force constants, Born charges and Raman tensors by perturbation theory in r²SCAN, with Placzek's formula for a powder's areas at 532 nm and 300 K, off resonance", "program": "The DFT code, with our own scripts for the modes, their symmetries and their areas", "known_error": "In our tests on 40 insulators, half of 110 measured Raman lines were met within 1.4%, and nine in ten within 7%; the line of largest area was the one that is measured strongest in 8 of 10 crystals (whose spectra we took from memory), and no efficiency was set against a measured one."}, "notes": ["Strongest means of largest area. Widths aren't calculated, and a narrow line may stand taller.", "Only a few kinds of bond are examined in naming a mode's motion, so it may also stretch others.", "Stability away from Γ wasn't calculated.", "The remaining notes are on the crystal's structure and ground state.", "The gap in r²SCAN is typically 20 to 30% too narrow, by our tests."], "caution": "Some of these results are doubtful; see the notes after them.", "structure": {"cell": {"a": 3.575, "c": 18.539}, "sites": [["Sr", "3a", 0, 0, 0], ["Ca", "3a", 0, 0, 0.1896], ["N", "3a", 0, 0, 0.5899], ["F", "3a", 0, 0, 0.7687]], "relaxed_in": "r²SCAN", "starting_structure": "a calculated one from the Alexandria database"}, "values": {"lines_allowed_by_symmetry": 6, "strongest_line_cm-1": 294, "strongest_line_percent_of_area": 78, "strongest_line_efficiency_1e-9_per_cm_per_sr": 1000, "total_efficiency_1e-9_per_cm_per_sr": 1300, "lines": [{"frequency_cm-1": 111, "symmetry": "E", "area_percent_of_strongest": 4, "kinetic_energy_and_motion": "F 87%"}, {"frequency_cm-1": 140, "symmetry": "E", "area_percent_of_strongest": 19, "kinetic_energy_and_motion": "Ca 61%, Sr 37%"}, {"frequency_cm-1": 173, "symmetry": "A1", "area_percent_of_strongest": 3, "kinetic_energy_and_motion": "F 81%"}, {"frequency_cm-1": 294, "symmetry": "A1", "area_percent_of_strongest": 100, "kinetic_energy_and_motion": "Ca 68%, Sr 30%"}, {"frequency_cm-1": 322, "symmetry": "E", "area_percent_of_strongest": 2, "kinetic_energy_and_motion": "N 89%; stretches Ca–N and Sr–N"}, {"frequency_cm-1": 488, "symmetry": "A1", "area_percent_of_strongest": "<1", "kinetic_energy_and_motion": "N 88%; stretches Sr–N and Ca–N"}], "optical_modes_by_where_symmetry_allows_them": {"Raman and infrared": "3A1 + 3E"}, "mean_electronic_permittivity": 4.27}, "ground_state": {"method": "r²SCAN", "program": "dft", "energy_above_hull_meV_per_atom": 72, "magnetic_order": "none"}, "notes_on_the_results": {"notes": ["In the vibration at 294 cm⁻¹, with the largest move of an atom taken as 0.1 Å, the first-order changes of length include +0.04 Å for Ca–N (2.41 Å long), +0.04 Å for Sr–N (2.51 Å long), −0.07 Å for Ca–F (2.63 Å long) and −0.02 Å for Sr–F (2.80 Å long).", "With a least direct gap of only 2.17 eV in r²SCAN, the Raman strengths are rough, and in our test a gap of 1.2 eV gave ZnO the wrong strongest line. They grow fast as a gap narrows, so any error in the gap shows in them, and a laser of 2.33 eV that is near the real gap, or above it, gives other strengths, by resonance.", "Polar modes are given at their transverse frequencies, with only the Raman area that is scattered within about 15 cm⁻¹ of those. Their longitudinal and oblique waves scatter at other frequencies, up to 542 cm⁻¹, and are left out of the lines, the total and the shares."]}, "run_times": {"this_property": ["r²SCAN DFPT Γ-point phonons, permittivity and Born charges with their ground state (4 atoms, 256 k-points, further k-points of its own for the field's response): 29 s on 4 vCPUs (Intel Xeon).", "r²SCAN DFPT Raman tensors and χ⁽²⁾ with their ground state (4 atoms, 7×7×7 k-mesh, further k-points of its own for the field's response): 27 s on 16 vCPUs (Intel Xeon).", "Together these used 9.1 vCPU-minutes."]}}